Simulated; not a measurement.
{"formula": "HfRhAu2", "space_group": "Cmcm", "property": "electric field gradients and quadrupole couplings", "method": {"name": "r²SCAN", "program": "dft", "known_error": "These runs use's own PAW data, which differ from the ground state's."}, "notes": ["The gradients are for atoms at rest. Vzz is the tensor's principal value of largest size. A coupling is the size of eQVzz/h, for the isotope's tabulated quadrupole moment Q (Stone, IAEA, INDC(NDS)-0833, 2021).", "Spin–orbit coupling is left out, which can move the gradients at and beside Hf and Au. In our tests it moved some heavy elements' by next to nothing, and Bi's in Bi₂Se₃ by over half."], "caution": "Some of these results are doubtful; see the notes after them.", "structure": {"cell": {"a": 5.604, "b": 10.042, "c": 4.789}, "sites": [["Hf", "4c", 0, 0.1792, 0.25], ["Rh", "4c", 0, 0.6734, 0.25], ["Au", "8g", 0.25, 0.9227, 0.25]], "relaxed_in": "r²SCAN", "starting_structure": "a calculated one from the Alexandria database"}, "values": {"sites": {"Hf": {"Vzz_1e21_V_per_m2": -11.6, "asymmetry": 0.22, "isotope": "177Hf", "quadrupole_coupling_size_MHz": 943, "highest_NQR_line_MHz": 201}, "Rh": {"Vzz_1e21_V_per_m2": 6.98, "asymmetry": 0.59}, "Au": {"Vzz_1e21_V_per_m2": 14.7, "asymmetry": 0.15, "Vzz_axis": "at 45° to its shortest bond (to Au)", "isotope": "197Au", "quadrupole_coupling_size_MHz": 194, "highest_NQR_line_MHz": 97.5}}}, "ground_state": {"method": "r²SCAN", "program": "dft", "energy_above_hull_meV_per_atom": 27, "magnetic_order": "none"}, "notes_on_the_results": {"notes": ["By Löwdin's projections in the DFT code, Au's d orbitals hold 9.58 electrons, and dxy + dx²−y² − (dxz + dyz)/2 − dz² is +0.03, with z along the axis of Vzz. These counts move charge from anions to cations, so they compare only between sites with like neighbours, and to about 0.03 electron. A positive imbalance makes Vzz more positive, but uneven p orbitals, which aren't counted, often outweigh it.", "The gradient at Au is less sure than the known error says. Those of linear gold(I) were 11 to 38% too small, and those of square-planar gold(III) up to 1.9 mm/s off, most of all where the measured one is near zero.", "At Hf and Rh, a coarser mesh of k-points may change the gradient by up to a quarter, or by 0.04 × 10²¹ V/m² where it is small.", "The remaining notes are on the crystal's structure and ground state.", "The crystal lies 27 meV per atom above another structure of this formula, one from Alexandria in space group P4/nmm."]}, "run_times": {"this_property": ["r²SCAN single point with electric field gradients (8 atoms, 2,880 k-points): 2.2 min on 4 vCPUs (Intel Xeon).", "r²SCAN single point with electric field gradients on a coarser k-mesh as a check (8 atoms, 1,344 k-points): 2.2 min on 4 vCPUs (Intel Xeon).", "r²SCAN single point (8 atoms, 720 k-points): 68 s on 4 vCPUs (Intel Xeon).", "Together these used 22 vCPU-minutes."]}}